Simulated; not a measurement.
{"formula": "Cs2Ag2ZrSe4", "space_group": "C222", "property": "band gap", "method": {"name": "HSE06, without phonons or spin–orbit coupling, but for the values that name the coupling", "program": "dft", "known_error": "In our tests on nine compounds of Cu with an early transition metal, HSE06 was usually too wide, by 0.3 eV on average, and in two such oxides of Ag it was within 0.25."}, "notes": ["Coordinates of k are in the reciprocal axes of the conventional cell."], "structure": {"cell": {"a": 6.268, "b": 14.301, "c": 6.261}, "sites": [["Cs", "4k", 0.25, 0.25, 0.2692], ["Ag", "2a", 0, 0, 0], ["Ag", "2c", 0.5, 0, 0.5], ["Zr", "2b", 0, 0.5, 0], ["Se", "8l", 0.2336, 0.3952, 0.768]], "relaxed_in": "r²SCAN+rVV10", "starting_structure": "a calculated one, made by putting other elements into a structure from the Materials Project or the Crystallography Open Database and relaxing it with the learned potential PET-OMat"}, "values": {"band_gap_eV": 2.73, "gap_type": "indirect", "valence_top_at": "zone-boundary point k = (0.5, 0.5, 0.5)", "conduction_bottom_at": "zone-boundary point k = (0, 1, 0)", "least_direct_gap_eV": 3.12, "least_direct_gap_at": "zone-boundary point k = (0, 0, 0.5)", "band_gap_with_spin_orbit_eV": 2.71}, "ground_state": {"method": "r²SCAN+rVV10", "program": "dft", "energy_above_hull_meV_per_atom": 0, "band_gap_eV": 2.22, "magnetic_order": "none"}, "notes_on_the_results": {"notes": ["The gap with spin–orbit coupling is HSE06's, less the 0.02 eV that the coupling takes from the gap in r²SCAN on this structure."]}, "run_times": {"this_property": ["HSE06 single point with band energies (9 atoms, 36 k-points, bands at 4 k-points): 19 s on 16 vCPUs (AMD EPYC).", "r²SCAN single point, 2 runs (9 atoms): 19 s (36 k-points) and 40 s (144 k-points) on 4 vCPUs (Intel Xeon).", "r²SCAN single point with band energies, 2 runs (9 atoms, 36 k-points): 35 s (bands at 30 k-points) and 52 s (bands at 63 k-points) on 4 vCPUs (Intel Xeon).", "r²SCAN+SOC single point with band energies (9 atoms, 36 k-points, with a search for the band edges over many further k-points): 36 s on 16 vCPUs (AMD EPYC).", "Together these used 24 vCPU-minutes.", "Of these, the runs added for a study of the band edges with spin–orbit coupling (methods run: r²SCAN, r²SCAN+SOC) used 19 vCPU-minutes.", "A calculation may also rest on runs that weren't added for it."]}}